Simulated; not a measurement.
{"formula": "VPS4", "space_group": "C2/m", "property": "lattice thermal conductivity", "of": {"temperature_K": 300}, "method": {"name": "harmonic phonons by finite displacements in r²SCAN+rVV10", "program": "Our DFT code for the forces and phonopy 4.13 for the interpolation, with our own scripts for the force constants and sums", "known_error": "In our tests of r²SCAN, 11 of 136 crystals with a measured structure had an imaginary mode, and in 7 crystals whose lowest mode was at 20i to 73i cm⁻¹, VASP's lay within 9 cm⁻¹ of it."}, "notes": ["Wavevectors q are in the reciprocal axes of the conventional cell.", "The remaining notes are on the crystal's structure and ground state.", "Without a U, the gap in r²SCAN+rVV10 of a compound with moments on an open d shell can be several times too narrow.", "r²SCAN+rVV10 can choose the wrong magnetic order, or give one to a crystal that really has none."], "caution": "Some of these results are doubtful; see the notes after them.", "structure": {"cell": {"a": 10.899, "b": 7.277, "c": 6.225, "beta": 91.45}, "sites": [["V", "4g", 0, 0.247, 0], ["P", "4i", 0.3013, 0, 0.1685], ["S", "4i", 0.1098, 0, 0.1981], ["S", "4i", 0.3671, 0, 0.8604], ["S", "8j", 0.1313, 0.2646, 0.699]], "relaxed_in": "r²SCAN+rVV10", "starting_structure": "a calculated one from the Open Quantum Materials Database"}, "values": {"conductivity_W_per_m_K": null}, "ground_state": {"method": "r²SCAN+rVV10", "program": "our DFT code", "energy_above_hull_meV_per_atom": 0, "magnetic_order": "antiferromagnetic"}, "notes_on_the_results": {"notes": ["No conductivity was calculated, since the Boltzmann equation needs every phonon to be real.", "There are imaginary modes at 4 of the 6 wavevectors that were calculated. The lowest calculated mode is 126i cm⁻¹ at the zone-boundary point q = (1, 0, 0). It has 58% of its kinetic energy on V, 23% on S and 19% on P. V moves furthest. So the crystal would distort at 0 K, unless zero-point motion prevents it. Heat can make such a structure stable, which harmonic phonons can't show."]}, "run_times": {"this_property": ["Our DFT code, r²SCAN+rVV10 single point, 92 runs (spin-polarised): from 40 s (24 atoms, 120 k-points) to 3.2 min (48 atoms, 60 k-points) on 16 vCPUs (AMD EPYC), summing to 3.3 h.", "Our DFT code, PBEsol+U single point, 4 runs (24 atoms, spin-polarised): from 10 s (16 k-points, light settings) to 20 s (24 k-points) on 4 vCPUs (AMD EPYC), summing to 56 s.", "Our DFT code, PBEsol+U single point (24 atoms, 128 k-points, spin-polarised): 28 s on 16 vCPUs (AMD EPYC).", "Our DFT code, PBEsol+U search for the lowest filling of the orbitals, 2 runs (24 atoms, 8 k-points, spin-polarised, light settings): 10 to 42 s each on 4 vCPUs (AMD EPYC).", "Our DFT code, PBEsol+U relaxation, 2 runs (24 atoms, spin-polarised): 23 s (75 k-points, 2 steps) and 24 s (45 k-points, 8 steps) on 16 vCPUs (AMD EPYC).", "Our DFT code, PBEsol+U single point with band energies, 2 runs (24 atoms, 75 k-points, spin-polarised): 14 s (bands at 11 k-points) and 30 s (bands at 90 k-points) on 16 vCPUs (AMD EPYC).", "Our DFT code, PBEsol+U DFPT permittivity and Born charges with their ground state (24 atoms, 45 k-points, further k-points of its own for the field's response, spin-polarised): 2.0 min on 16 vCPUs (AMD EPYC).", "phonopy, phonon spectrum and thermal properties from given force constants (12 atoms): 4 s on 4 vCPUs (AMD EPYC).", "phonopy, phonon density of states from given force constants (12 atoms): 2 s on 4 vCPUs (AMD EPYC).", "Together these used 54 vCPU-hours."]}}